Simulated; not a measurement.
{"formula": "Y2ScPdGa3Ge2", "space_group": "Amm2", "property": "orbital make-up of the electronic states", "method": {"name": "r²SCAN, with Löwdin's projections of the states", "program": "our DFT code", "known_error": "In our tests on 61 crystals, our DFT code and VASP agreed within 0.05 eV on a centre and 1 point on a share nine times in ten, but another choice of orbitals often changes a share by 10 to 60% of itself, and typically moves a centre by 0.1 eV, or by 0.3 for an early metal's d and 0.7 for a metal's p."}, "notes": ["Our DFT code projects the states on free atoms' orbitals, made orthogonal by Löwdin's method, and our own script averages over energy, so counts and shares are approximate.", "A shell's centre is the mean energy of the middle 80% of its filled states, over all its element's atoms, and its marks are the means around their 10% and 90% points. Its count includes its share of the bonds, so a formally empty shell has one too.", "Energies are from the Fermi level, and states are counted down to −12 eV, or −17 for Y 4d, Sc 3d, Ga 4s, Ga 4p, Ge 4s and Ge 4p. A shell may have gaps between its marks, so its centre is a mean and needn't be a level. Weight in a distant band can pull a mark far out, and the centre too.", "Densities of states are of both spins, and are converged to about 5%, except beside narrow peaks and in dips. Those at the Fermi level are averaged over about 0.1 eV, so beside a steep edge they take in its tail.", "The rest of the states lies in shells that aren't named, such as most elements' outer s, or in no orbital, as between the atoms. Most metals' empty p shells aren't projected on, so their neighbours' counts and shares take in part of that weight.", "The d shells of Y and Sc are wide enough to take in part of the neighbours' states, so their weight in the filled states and at the Fermi level can be too high."], "values": {"filled_shells": {"Y 4d": {"electrons_per_atom": 2.2, "centre_eV": -2.84, "lower_mark_eV": -7.9, "upper_mark_eV": -0.4}, "Sc 3d": {"electrons_per_atom": 1.8, "centre_eV": -2.2, "lower_mark_eV": -6.4, "upper_mark_eV": -0.3}, "Pd 4d": {"electrons_per_atom": 9.2, "centre_eV": -4.08, "lower_mark_eV": -5.3, "upper_mark_eV": -2.8}, "Ga 4s": {"electrons_per_atom": 1.1, "centre_eV": -6.96, "lower_mark_eV": -10.2, "upper_mark_eV": -2.0}, "Ga 4p": {"electrons_per_atom": 2.2, "centre_eV": -3.7, "lower_mark_eV": -8.7, "upper_mark_eV": -1.0}, "Ge 4s": {"electrons_per_atom": 1.3, "centre_eV": -9.14, "lower_mark_eV": -10.7, "upper_mark_eV": -4.6}, "Ge 4p": {"electrons_per_atom": 3.0, "centre_eV": -3.24, "lower_mark_eV": -6.6, "upper_mark_eV": -1.5}}, "states_at_the_fermi_level_per_eV_per_atom": 0.41, "mean_states_per_eV_per_atom_in_ranges_from_the_fermi_level": {"−1.5 to 0 eV": 0.32, "−0.3 to 0 eV": 0.42, "0 to 0.3 eV": 0.48, "0 to 1.5 eV": 0.58}, "shares_at_the_fermi_level_percent": {"Y 4d": 31, "Ga 4p": 20, "Sc 3d": 19, "Ge 4p": 9, "Pd 4d": 7, "Ga 4s": 6, "Ge 4s": 2, "the rest": 5}, "states_at_the_fermi_level_per_eV_per_atom_of_its_element": {"Y 4d": 0.58, "Sc 3d": 0.71, "Pd 4d": 0.28, "Ga 4s": 0.078, "Ga 4p": 0.25, "Ge 4s": 0.044, "Ge 4p": 0.17}}, "structure": {"cell": {"a": 4.182, "b": 11.67, "c": 7.039}, "sites": [["Y", "4d", 0, 0.206, 0], ["Sc", "2a", 0, 0, 0.3779], ["Pd", "2a", 0, 0, 0.7649], ["Ga", "2b", 0.5, 0, 0.0185], ["Ga", "4e", 0.5, 0.1201, 0.6681], ["Ge", "4e", 0.5, 0.1591, 0.2913]], "relaxed_in": "r²SCAN", "starting_structure": "a calculated one from the Open Quantum Materials Database"}, "ground_state": {"method": "r²SCAN", "program": "our DFT code", "energy_above_hull_meV_per_atom": 20, "magnetic_order": "none"}, "notes_on_the_results": {"notes": ["Within 1.5 eV of the Fermi level the density of states, per eV and atom and averaged over about 0.1 eV, is highest (1.04) at +1.15 eV. Within 1.5 eV of the Fermi level it is lowest (0.17) at −0.80 eV."]}, "run_times": {"this_property": ["Our DFT code, r²SCAN single point with density of states (9 atoms, 324 k-points, 1,936-point k-mesh for the density of states): 56 s on 16 vCPUs (Intel Xeon)."]}}